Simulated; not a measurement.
{"formula": "CaNi2As2", "space_group": "I4/mmm", "property": "core-level shift in X-ray photoemission", "of": {"line": "As 3d", "reference": "arsenic, in space group 166"}, "method": {"name": "r²SCAN without spin–orbit coupling, with a core electron lifted to the Fermi level on one atom in a supercell of 40 atoms, and the valence electrons relaxed (ΔSCF). Our own script subtracts the reference crystal's result", "program": "VASP 6.6.1", "known_error": "In our tests on 43 lines of metals it missed the measured shifts by 0.3 eV on average, and Pd's and Pt's in intermetallics were about 0.6 too high."}, "notes": ["A positive shift is a higher binding energy than the reference's. The initial-state part is from the level's depth in the ground state, and the screening part is positive where the hole is screened less well than in the reference. Satellites, vibrations and surfaces are left out.", "The level's depth is from the crystal's own cell, and the screening part from two runs of the supercell with the same settings, with the hole and without. There the hole's atom is a species of its own, and the others may have softer PAW files.", "The reference was calculated at its measured structure."], "caution": "Some of these results are doubtful; see the notes after them.", "structure": {"cell": {"a": 4.055, "c": 9.935}, "sites": [["Ca", "2a", 0, 0, 0], ["Ni", "4d", 0, 0.5, 0.25], ["As", "4e", 0, 0, 0.3678]], "relaxed_in": "r²SCAN", "starting_structure": "a calculated one from the Materials Project"}, "values": {"binding_energy_from_the_fermi_level_eV": 40.94, "binding_energy_shift_eV": -0.76, "initial_state_part_eV": -0.58, "screening_part_eV": -0.18, "counted_from": "the Fermi level", "reference_counted_from": "the Fermi level"}, "ground_state": {"method": "r²SCAN", "program": "our DFT code", "energy_above_hull_meV_per_atom": 0, "magnetic_order": "none"}, "notes_on_the_results": {"notes": ["In the supercell of the reference, arsenic, the hole raises the Fermi level by 0.2 eV, so these energies may all be too low by up to that much."]}, "run_times": {"this_property": ["VASP, r²SCAN ground state with its core levels, 2 runs: 33 s (2 atoms, 5,488 k-points) and 63 s (5 atoms, 1,125 k-points) on 16 vCPUs (AMD EPYC).", "VASP, r²SCAN ΔSCF core-level binding energy from a ground state and a core-hole run, 2 runs: 2.6 min (32 atoms, 28 k-points) and 6.5 min (40 atoms, 32 k-points) on 16 vCPUs (AMD EPYC).", "Together these used 2.8 vCPU-hours.", "Its runs, timed or not, include those on its reference."]}}